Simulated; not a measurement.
{"formula": "Cu2InO4", "space_group": "I4_1/a", "property": "band gap and magnetic moments under pressure", "method": {"name": "r²SCAN, from cells of slightly less and more volume with the shape and atoms relaxed, at 0 K", "program": "dft", "known_error": "In our tests of r²SCAN on nine mostly stiff crystals without moments, the gap's dE/d ln V was on average 1.0 eV from the measured one and its dE/dP 7 meV per GPa, though a soft crystal's error per GPa can be many times that, and those tests say nothing of a magnet's slopes."}, "notes": ["The remaining notes are on the crystal's structure and ground state.", "r²SCAN can choose the wrong magnetic order, or give one to a crystal that really has none."], "caution": "Some of these results are doubtful; see the notes after them.", "values": {"gap_slope_with_pressure_meV_per_GPa": null, "gap_slope_with_log_volume_eV": null, "least_direct_gap_slope_with_log_volume_eV": 1.18, "log_moment_slope_with_log_volume": 0.27, "hydrostatic_bulk_modulus_GPa": 175}, "structure": {"origin_choice": 2, "cell": {"a": 5.503, "c": 9.534}, "sites": [["Cu", "8c", 0, 0, 0], ["In", "4b", 0, 0.25, 0.625], ["O", "16f", 0.1556, 0.0484, 0.8257]], "relaxed_in": "r²SCAN", "starting_structure": "a calculated one, made by putting other elements into a structure from the Materials Project or the Crystallography Open Database and relaxing it with the learned potential PET-OMat"}, "ground_state": {"method": "r²SCAN", "program": "dft", "energy_above_hull_meV_per_atom": 2, "band_gap_eV": 0.3, "magnetic_order": "antiferromagnetic"}, "notes_on_the_results": {"notes": ["With 1% less and more volume (steps of 0.01 in ln V), and the shape and atoms relaxed, in the same magnetic order, the pressure changes by +1.79 and −1.70 GPa, which is a bulk modulus of 175 GPa. Each 1% of volume changes a by 0.35% and c by 0.31%.", "The r²SCAN gap changes by −15 meV when squeezed and by +9 meV when stretched. Those make no single slope. The squeezed side alone gives a dE/d ln V of 1.47 eV and the stretched side 0.88, and neither counts as a result.", "The least direct gap changes by −12 meV when squeezed and by +12 meV when stretched, so its dE/d ln V is 1.18 eV and its dE/dP is −6.8 meV per GPa.", "The integral of the spin density's size, which is 0.15 μB per atom, changes by −0.27% when squeezed and by +0.26% when stretched, so d ln m/d ln V is 0.27.", "The remaining notes are on the crystal's structure and ground state.", "In its magnetic order, a distortion strains the crystal by up to 1.8% and shifts atoms by up to 0.04 Å, which is averaged out in the structure that is given.", "Without a U, the gap in r²SCAN of a compound with moments on an open d shell can be several times too narrow."]}, "run_times": {"this_property": ["r²SCAN relaxation in a fixed cell, 7 runs (14 atoms, 256 k-points, spin-polarised): from 21 s (1 step) to 62 s (5 steps) on 16 vCPUs (AMD EPYC), summing to 4.0 min.", "r²SCAN single point with band energies, 3 runs (14 atoms, 256 k-points, bands at 69 k-points, spin-polarised): 22 to 25 s each on 16 vCPUs (AMD EPYC), summing to 69 s.", "Together these used 83 vCPU-minutes."]}}